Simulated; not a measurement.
{"formula": "Sr3Bi5", "space_group": "Fdd2", "property": "Bader charges", "method": {"name": "r²SCAN+rVV10, with Bader's analysis of the density", "program": "our DFT code", "known_error": "In our tests on over 100 crystals, our DFT code's and VASP's mean charges of an element differed by 0.01 e in the median, and by about 0.3 e at most, in perchlorates, where our DFT code's match a calculation with all the electrons."}, "notes": ["Sites are numbered by element in the order of the structure's list, and are given only where an element's atoms differ by 0.05 e or more.", "A Bader charge is not an oxidation state: in a salt it's usually smaller, and in an alloy it also counts how the atoms share the space.", "Our own script averages the atoms' charges, and gives any maximum of the density on a bond between two like atoms of a non-metal or metalloid to those atoms.", "Electrons between the atoms, as in an electride, count as an atom's unless the density has a maximum there.", "The values leave out spin–orbit coupling."], "values": {"mean_charges_e": {"Sr": 1.39, "Bi": -0.83}, "charges_of_unlike_sites_e": {"Bi1": -0.84, "Bi2": -0.92, "Bi3": -0.75}, "mean_basin_volumes_Å3": {"Sr": 22.1, "Bi": 43.6}}, "structure": {"cell": {"a": 6.817, "b": 20.488, "c": 16.279}, "sites": [["Sr", "8a", 0, 0, 0], ["Sr", "16b", 0.0225, 0.1692, 0.5122], ["Bi", "8a", 0, 0, 0.465], ["Bi", "16b", 0.0063, 0.165, 0.0901], ["Bi", "16b", 0.0797, 0.1923, 0.9]], "relaxed_in": "r²SCAN+rVV10", "starting_structure": "a calculated one from the Alexandria database"}, "ground_state": {"method": "r²SCAN+rVV10", "program": "our DFT code", "energy_above_hull_meV_per_atom": 41, "magnetic_order": "none"}, "run_times": {"this_property": ["Our DFT code, r²SCAN+rVV10 single point with Bader charges (16 atoms, 192 k-points): 40 s on 16 vCPUs (AMD EPYC)."]}}